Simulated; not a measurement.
{"material": "amorphous SiO₂/largely crystalline HfO₂ with an oxide layer of Th, at 3.6×10¹⁴ cations/cm²", "family": "thinner and thicker dipole layers between amorphous silica and largely crystalline hafnia", "design": {"dopant": "Th", "codopant": null, "share": 50, "cations": 4}, "added_cations_1e14_per_cm2": {"Th": 3.63}, "method": "Learned potentials made this structure. NEP89 quenched the two films, and PET-MAD relaxed them, and then, with every mass set to 25 u, melted the middle of the stack at 5000 K, held it at 3200 K for 4.5 ps, cooled it to 1400 K in 9 ps and then to 100 K, and relaxed it. r²SCAN at 500 eV (PAW, Γ point, dipole correction) then relaxed it for up to 12 steps, towards 0.12 eV/Å. Atoms tagged 0 stayed where the potentials put them, and those tagged 2 moved as one body. The undoped stacks' and crystalline oxides' values were calculated beforehand in the DFT code, with the same PAW files. A threshold shift is the vacuum step of a blank, which is the same stack with a layer of HfO₂, less this stack's. The blank's layer has as many cations as this one. What HSE06 adds to the blank is taken from a blank with eight. No cell was tested for whether bonds still join the silica to the hafnia.", "check_against_measurements": "At this dose the method failed its check. With La, Al and Y, mean shifts from the blank were 0.165 V off, where predicting no shift gives 0.166, though the three came out in the measured order. From the stack with no layer, which wasn't the check's zero, they were 0.05 V off. The measured values were interpolated or scaled from other doses, and the other elements and quantities are unchecked at this one. No measured shift was compared for Th.", "limits": "There is no silicon channel, gate metal or fixed charge, and the layer was put at the interface by hand. The potentials have no explicit long-range electrostatics. PET-MAD's energies favour large dipoles more than r²SCAN's do, so it probably exaggerates differences between layers. The slab's free faces can set its gap. The melt's height is fixed by an assumed volume for each oxide, which the added thickness mostly repeats.", "note": "This is one small glass. Its step scatters from glass to glass by 0.6 to 1.2 V, depending on the layer, so only the mean of many is a prediction. A state's shares are as the DFT code divides it among the atoms, and another division would give other shares.", "zero_of_the_shifts": "The blank only adds HfO₂ to HfO₂, which should shift nothing, yet its vacuum step lies 0.21 ± 0.05 V from that of the stack with no layer, for an unknown cause. So the zero of these shifts is unsure by about that much, and those from the blank were mostly more negative than the measured ones.", "threshold_shift_of_all_cells_V": {"mean": -0.391, "standard_error": 0.071, "cells": 128, "mean_from_the_stack_with_no_layer": -0.178}, "r2SCAN": {"vacuum_step_hafnia_less_silica_eV": -0.262, "slab_gap_eV": 4.02, "highest_filled_state_shares": {"O": 0.95, "Si": 0.0, "Hf": 0.05, "Th": 0.0}, "lowest_empty_state_shares": {"O": 0.57, "Si": 0.13, "Hf": 0.09, "Th": 0.2}, "threshold_shift_V": -0.798, "largest_force_left_eV_per_angstrom": 0.084, "dopants": {"Th": {"effective_coordination_number": 5.48, "oxygen_bond_angstrom": 2.319, "share_of_its_oxygens_on_Si": 0.37, "share_of_its_oxygens_on_Hf": 0.68}}, "Si_O_Si_bridges": 42, "oxygens_on_one_Si": 12, "O_O_bonds": 0}, "structure_from_the_learned_potentials": {"cell_angstrom": [10.5, 10.5, 28.0], "elements": "O O Si O O O O Si Si O O Si O O O Si O O Si Si Si O O Si O O O Si O O Si Si O O O O O Si Si O O O Si Si O O Si O O Si O O O O O O O O O Si O Si Si O O O O Si Si O O Si Hf O O O Hf Hf O O O Hf O Hf O Hf Hf O O Hf Hf O O O O Hf O O O O Hf Hf O Hf Hf O O O O O O O O O Hf Hf Hf Hf O O O O O Hf O O Hf O O O O Hf O O O Hf Hf O O O Hf O O O Th O O O O O O O Th Th O Th", "tags": "100010111010110001101101111100110011101101010001000101011110010100001000112212121111212222222122211212122112112211121222122111111112122211221221111111111111", "positions_angstrom": [[10.246, 2.172, 11.333], [0.514, 7.755, 7.944], [7.578, 5.099, 5.983], [5.448, 2.96, 7.337], [0.614, 6.663, 14.794], [6.96, 9.418, 5.766], [9.742, 5.165, 12.114], [8.609, 2.008, 11.562], [3.013, 0.31, 9.474], [1.35, 4.02, 5.398], [0.086, 0.714, 15.189], [0.034, 3.964, 6.383], [1.706, 0.801, 10.269], [4.586, 9.559, 13.009], [3.249, 5.728, 5.629], [6.077, 6.374, 8.236], [7.47, 6.648, 5.409], [9.83, 6.166, 9.621], [1.196, 1.518, 11.597], [3.808, 7.034, 6.393], [3.548, 3.789, 11.405], [7.833, 3.373, 11.26], [5.039, 7.69, 5.564], [0.468, 10.113, 14.076], [2.726, 5.234, 11.642], [6.427, 0.28, 14.934], [7.892, 0.898, 10.592], [7.288, 7.921, 10.425], [6.71, 7.757, 7.67], [0.316, 5.029, 7.574], [7.99, 0.163, 9.169], [4.531, 9.0, 11.495], [4.504, 6.445, 7.767], [2.979, 3.756, 7.47], [1.144, 0.429, 12.817], [4.086, 10.186, 10.496], [8.45, 7.331, 11.458], [4.164, 3.02, 8.294], [9.835, 6.472, 11.2], [1.619, 9.169, 14.908], [4.05, 3.232, 5.146], [1.987, 6.25, 9.393], [5.555, 2.891, 5.731], [1.973, 7.561, 14.964], [9.461, 0.794, 8.577], [3.743, 1.508, 8.702], [9.966, 0.881, 7.047], [8.043, 9.054, 9.512], [0.534, 10.145, 6.735], [2.902, 4.169, 5.878], [2.411, 9.718, 8.474], [6.554, 6.549, 9.794], [6.595, 4.036, 5.218], [8.524, 1.612, 13.126], [0.008, 2.388, 6.771], [3.191, 7.002, 14.125], [5.755, 6.446, 13.02], [3.449, 7.784, 11.202], [0.845, 7.101, 11.578], [0.559, 6.25, 8.585], [9.084, 4.483, 5.817], [4.914, 10.371, 14.414], [1.488, 8.949, 7.388], [4.142, 3.708, 9.848], [8.576, 0.774, 6.237], [6.12, 1.372, 5.556], [6.996, 5.216, 7.518], [7.029, 0.372, 6.492], [2.317, 6.661, 10.941], [2.605, 8.134, 6.502], [6.599, 0.377, 8.116], [6.583, 7.89, 6.045], [4.033, 0.325, 18.708], [8.76, 7.713, 16.724], [6.423, 5.58, 22.846], [1.504, 0.332, 21.04], [3.679, 3.831, 18.573], [2.615, 9.079, 21.322], [8.202, 0.178, 16.816], [9.28, 3.83, 20.842], [6.549, 3.143, 14.448], [4.533, 3.16, 14.868], [8.007, 2.074, 19.235], [8.946, 3.775, 18.567], [3.98, 2.082, 22.81], [6.654, 9.32, 16.496], [0.028, 0.328, 22.427], [4.034, 0.333, 20.846], [9.229, 2.082, 22.801], [2.618, 2.082, 21.331], [7.865, 5.579, 21.318], [9.228, 5.584, 22.797], [6.424, 9.075, 22.846], [4.204, 2.822, 16.82], [1.172, 2.08, 22.854], [5.279, 0.326, 22.431], [4.031, 3.829, 20.847], [5.708, 10.253, 17.977], [2.982, 2.047, 19.19], [6.75, 3.827, 21.039], [9.138, 7.295, 18.67], [5.278, 7.327, 22.424], [0.352, 10.484, 18.018], [5.278, 3.828, 22.432], [7.866, 2.079, 21.324], [2.763, 5.588, 19.224], [5.239, 5.216, 15.537], [1.501, 3.83, 21.041], [7.046, 8.184, 14.661], [6.032, 7.348, 16.864], [9.278, 7.328, 20.835], [6.751, 0.328, 21.037], [5.392, 4.703, 18.538], [2.535, 3.595, 14.636], [6.486, 5.425, 17.2], [0.026, 3.83, 22.43], [8.89, 7.517, 14.753], [2.615, 5.581, 21.324], [1.17, 5.582, 22.848], [9.282, 0.333, 20.839], [2.03, 4.172, 17.266], [4.029, 7.327, 20.84], [6.423, 2.076, 22.85], [9.049, 0.436, 18.616], [10.214, 5.377, 18.28], [2.89, 9.221, 19.1], [1.721, 9.241, 17.508], [8.409, 5.677, 14.354], [7.854, 5.696, 19.0], [8.267, 9.089, 19.127], [7.823, 3.896, 16.92], [0.026, 7.329, 22.422], [9.812, 9.056, 13.758], [1.497, 7.33, 21.03], [3.981, 9.078, 22.797], [7.865, 9.078, 21.316], [1.509, 6.005, 17.843], [10.052, 2.394, 17.64], [6.749, 7.329, 21.029], [1.172, 9.076, 22.846], [5.18, 7.122, 14.75], [9.23, 9.08, 22.792], [3.979, 5.582, 22.802], [4.662, 3.68, 12.556], [7.025, 4.721, 12.799], [2.363, 7.411, 16.565], [4.049, 1.225, 14.459], [2.862, 0.331, 17.041], [6.063, 8.642, 11.16], [2.247, 2.788, 11.819], [4.694, 9.129, 15.482], [0.571, 7.777, 18.424], [1.5, 2.155, 16.365], [0.86, 4.62, 13.618], [10.342, 3.344, 14.959], [8.324, 1.959, 15.272]]}, "structure_after_r2SCAN": {"cell_angstrom": [10.5, 10.5, 28.0], "elements": "O O Si O O O O Si Si O O Si O O O Si O O Si Si Si O O Si O O O Si O O Si Si O O O O O Si Si O O O Si Si O O Si O O Si O O O O O O O O O Si O Si Si O O O O Si Si O O Si Hf O O O Hf Hf O O O Hf O Hf O Hf Hf O O Hf Hf O O O O Hf O O O O Hf Hf O Hf Hf O O O O O O O O O Hf Hf Hf Hf O O O O O Hf O O Hf O O O O Hf O O O Hf Hf O O O Hf O O O Th O O O O O O O Th Th O Th", "tags": "100010111010110001101101111100110011101101010001000101011110010100001000112212121111212222222122211212122112112211121222122111111112122211221221111111111111", "positions_angstrom": [[10.107, 2.359, 11.115], [0.514, 7.755, 7.944], [7.578, 5.099, 5.983], [5.448, 2.96, 7.337], [0.349, 6.862, 14.8], [6.96, 9.418, 5.766], [9.632, 5.222, 12.085], [8.47, 2.266, 11.378], [2.91, 0.37, 9.461], [1.35, 4.02, 5.398], [-0.137, 0.9, 14.99], [0.034, 3.964, 6.383], [1.53, 0.917, 10.075], [4.516, 9.48, 12.972], [3.249, 5.728, 5.629], [6.077, 6.374, 8.236], [7.47, 6.648, 5.409], [9.796, 6.19, 9.589], [1.022, 1.648, 11.405], [3.808, 7.034, 6.393], [3.43, 3.836, 11.326], [7.66, 3.591, 10.984], [5.039, 7.69, 5.564], [0.236, 10.286, 13.891], [2.634, 5.28, 11.622], [6.252, 0.43, 14.799], [7.812, 1.019, 10.532], [7.227, 7.99, 10.382], [6.71, 7.757, 7.67], [0.316, 5.029, 7.574], [7.979, 0.207, 9.165], [4.44, 9.041, 11.425], [4.504, 6.445, 7.767], [2.979, 3.756, 7.47], [0.921, 0.556, 12.612], [3.891, 10.304, 10.594], [8.374, 7.39, 11.426], [4.164, 3.02, 8.294], [9.75, 6.514, 11.162], [1.389, 9.357, 14.717], [4.05, 3.232, 5.146], [1.972, 6.25, 9.382], [5.555, 2.891, 5.731], [1.729, 7.758, 14.834], [9.461, 0.794, 8.577], [3.743, 1.508, 8.702], [9.966, 0.881, 7.047], [8.053, 9.103, 9.511], [0.534, 10.145, 6.735], [2.902, 4.169, 5.878], [2.411, 9.718, 8.474], [6.528, 6.575, 9.792], [6.595, 4.036, 5.218], [8.362, 2.024, 12.967], [0.008, 2.388, 6.771], [2.869, 7.124, 13.933], [5.528, 6.588, 12.812], [3.382, 7.827, 11.092], [0.767, 7.138, 11.545], [0.559, 6.25, 8.585], [9.084, 4.483, 5.817], [4.758, 10.484, 14.29], [1.488, 8.949, 7.388], [4.106, 3.76, 9.809], [8.576, 0.774, 6.237], [6.12, 1.372, 5.556], [6.996, 5.216, 7.518], [7.029, 0.372, 6.492], [2.25, 6.704, 10.924], [2.605, 8.134, 6.502], [6.599, 0.377, 8.116], [6.583, 7.89, 6.045], [3.774, 0.609, 18.458], [8.406, 8.034, 16.513], [6.091, 5.851, 22.603], [1.172, 0.603, 20.797], [3.382, 4.1, 18.361], [2.283, 9.35, 21.079], [7.983, 0.414, 16.658], [8.949, 4.102, 20.598], [6.337, 3.302, 14.344], [4.334, 3.246, 14.72], [7.696, 2.325, 19.007], [8.642, 4.04, 18.378], [3.648, 2.353, 22.567], [6.456, 9.487, 16.383], [-0.304, 0.6, 22.184], [3.702, 0.604, 20.603], [8.897, 2.353, 22.558], [2.286, 2.353, 21.088], [7.533, 5.85, 21.075], [8.896, 5.856, 22.554], [6.092, 9.346, 22.604], [3.986, 2.952, 16.685], [0.84, 2.351, 22.611], [4.947, 0.598, 22.188], [3.699, 4.1, 20.604], [5.451, 10.456, 17.803], [2.611, 2.31, 18.921], [6.418, 4.099, 20.796], [8.839, 7.546, 18.443], [4.946, 7.598, 22.181], [0.162, 10.792, 17.801], [4.947, 4.099, 22.189], [7.534, 2.35, 21.081], [2.418, 5.84, 18.99], [4.956, 5.386, 15.291], [1.169, 4.101, 20.798], [6.774, 8.388, 14.435], [5.782, 7.51, 16.633], [8.946, 7.6, 20.592], [6.419, 0.6, 20.794], [5.091, 4.956, 18.318], [2.33, 3.589, 14.47], [6.189, 5.6, 16.941], [-0.306, 4.101, 22.187], [8.588, 7.718, 14.555], [2.283, 5.853, 21.081], [0.838, 5.854, 22.605], [8.95, 0.605, 20.596], [1.816, 4.45, 16.97], [3.697, 7.598, 20.597], [6.091, 2.347, 22.607], [8.832, 0.718, 18.422], [9.924, 5.619, 18.074], [2.616, 9.508, 18.887], [1.479, 9.47, 17.304], [8.1, 5.87, 14.224], [7.553, 5.942, 18.767], [7.986, 9.349, 18.889], [7.56, 4.104, 16.714], [-0.306, 7.6, 22.179], [9.582, 9.228, 13.564], [1.166, 7.601, 20.787], [3.649, 9.349, 22.554], [7.533, 9.35, 21.073], [1.204, 6.238, 17.572], [9.749, 2.618, 17.493], [6.417, 7.6, 20.786], [0.84, 9.348, 22.604], [4.929, 7.329, 14.526], [8.898, 9.352, 22.549], [3.647, 5.854, 22.559], [4.535, 3.745, 12.478], [6.804, 4.834, 12.66], [2.21, 7.652, 16.402], [3.892, 1.322, 14.206], [2.645, 0.525, 16.781], [5.96, 8.768, 10.971], [2.143, 2.838, 11.646], [4.473, 9.304, 15.395], [0.26, 8.029, 18.123], [1.233, 2.323, 16.286], [0.762, 4.827, 13.607], [10.164, 3.551, 14.894], [8.124, 2.187, 15.153]]}, "run_times": ["melt and quench of 2 cells with the learned potential PET-MAD, 64 runs (156 atoms): 2,173 to 4,870 s each on 4 vCPUs (AMD EPYC, Intel Xeon).", "r²SCAN relaxation, 128 runs (156 atoms): 116 to 802 s each on 16 vCPUs (AMD EPYC, Intel Xeon).", "HSE06 single point, 4 runs (156 atoms): 356 to 681 s each on 16 vCPUs (AMD EPYC, Intel Xeon)."]}